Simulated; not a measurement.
{"formula": "BaLaAlO4", "space_group": "P2_12_12_1", "property": "second-order optical susceptibility", "method": {"name": "r²SCAN perturbation theory to third order, for the electrons at low frequency with the ions held", "program": "The DFT code, with our own scripts for the figures over directions", "known_error": "In our tests on 17 crystals with gaps over 1.5 eV in r²SCAN, a main entry was typically 15% from the one measured with infrared light and at worst 3 times it, in NaNO₂, and small entries were far rougher."}, "notes": ["The response has local fields but no excitons, and keeps r²SCAN's own gap, which is about 5.0 eV on its k-mesh, though a mesh can miss the band edges.", "d is half of χ⁽²⁾, in Voigt's notation with x, y and z along a, b and c. Symmetry, and Kleinman's at low frequency, gives the entries that aren't listed, and all change sign in the inverted crystal.", "A powder's d is Kurtz and Perry's root mean square over orientations, which ignores phase matching. The largest d is a size, without its sign.", "Miller's ratio is the powder's d over the cube of the mean linear susceptibility.", "The remaining notes are on the crystal's structure and ground state.", "The gap in r²SCAN is typically 20 to 30% too narrow, by our tests."], "values": {"powder_d_pm_per_V": 0.79, "largest_d_with_pump_and_harmonic_polarised_alike_pm_per_V": 1.09, "light_polarised_for_that_d": "at θ = 55° from z and φ = 45° from x", "d_pm_per_V": {"d14": -0.94}, "refractive_indices_for_light_polarised": {"along a": 1.935, "along b": 1.982, "along c": 1.962}, "miller_ratio_pm_per_V": 0.035}, "structure": {"cell": {"a": 5.831, "b": 7.279, "c": 9.86}, "sites": [["Ba", "4a", 0.0126, 0.0859, 0.419], ["La", "4a", 0.0157, 0.2472, 0.8028], ["Al", "4a", 0.0174, 0.5271, 0.4161], ["O", "4a", 0.0053, 0.4154, 0.5753], ["O", "4a", 0.1177, 0.7496, 0.4492], ["O", "4a", 0.2414, 0.4359, 0.3159], ["O", "4a", 0.2409, 0.9874, 0.1726]], "relaxed_in": "r²SCAN", "starting_structure": "a calculated one from the Materials Project"}, "ground_state": {"method": "r²SCAN", "program": "dft", "energy_above_hull_meV_per_atom": 0, "magnetic_order": "none"}, "run_times": {"this_property": ["r²SCAN DFPT Raman tensors and χ⁽²⁾ with their ground state (28 atoms, 18 k-points, 48-point k-mesh for the density and further k-points of its own for the field's response): 2.9 min on 16 vCPUs (AMD EPYC)."]}}